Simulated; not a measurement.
{"formula": "Cs2TeI6", "space_group": "Fm-3m", "property": "relaxed structure and ground state", "method": {"name": "LAK", "program": "VASP 6.6.1", "in_general": "The crystal is relaxed with density functional theory in VASP, a plane-wave PAW code, using LAK, a meta-GGA functional, with spin. DFT starts from a learned potential's guess (PET-MAD or PET-OMat) where that lies near the starting structure, and from the starting structure too where the guess goes far. A few collinear magnetic orders are tried wherever a moment survives, and the relaxation keeps the starting symmetry unless such an order lowers it. All this is at 0 K, for perfectly ordered crystals, without zero-point energy, spin–orbit coupling, a Hubbard U or long-range dispersion forces. VASP gives the energies, forces and stresses, and our own optimiser moves the atoms and the cell, with the stress corrected for the finite cutoff.", "caveats": ["Spin–orbit coupling, which is left out, may narrow this gap. In our tests on 207 iodides, pooled over methods from PBE and r²SCAN to hybrids and G₀W₀, it took 0.2 eV off the gap in the median, and up to 0.5."]}, "structure": {"cell": {"a": 11.937}, "sites": [["Cs", "8c", 0.25, 0.25, 0.25], ["Te", "4a", 0, 0, 0], ["I", "24e", 0.2508, 0, 0]], "relaxed_in": "LAK", "starting_structure": "a calculated one from the Materials Project", "before_relaxation": {"space_group": "Fm-3m", "cell": {"a": 11.865}, "sites": [["Cs", "8c", 0.25, 0.25, 0.25], ["Te", "4a", 0, 0, 0], ["I", "24e", 0.2493, 0, 0]]}}, "values": {"volume_Å3_per_atom": 47.25, "density_g_per_cm3": 4.51, "formation_energy_eV_per_atom": -0.905, "band_gap_eV": 1.48, "least_direct_gap_eV": 1.77, "magnetic_order": "none"}, "measured": ["Measured at an unlisted temperature: a = 11.700 Å (Manojlovic, Bulletin of the Institute of Nuclear Sciences Boris Kidrich 6, 149, 1956; COD 1534979). The relaxed volume is 6.2% larger. Only the cell is compared, since that entry's coordinates are uncertain."], "notes_on_the_results": {"notes": ["Relaxed Cs₂TeI₆: space group Fm-3m, 9 atoms in the primitive cell, 47.25 Å³ per atom, 4.51 g/cm³", "Neighbours: Cs has 12 I at 4.22 Å [CsI₁₂ cuboctahedron]. Te has 6 I at 2.99 Å [TeI₆ octahedron]. I has 1 Te at 2.99 Å and 4 Cs at 4.22 Å.", "Formation energy: −0.905 eV per atom, from bcc Cs (space group Im-3m), trigonal Te (space group P3_121) and solid I₂ (space group Cmce).", "Magnetism: no moments survive from a start with parallel spins.", "Band gap (LAK): 1.48 eV, indirect, from W to L. The least direct gap is 1.77 eV, at L. Spin–orbit coupling, which is left out, may narrow this gap. In our tests on 207 iodides, pooled over methods from PBE and r²SCAN to hybrids and G₀W₀, it took 0.2 eV off the gap in the median, and up to 0.5."]}, "run_times": {"this_calculation": ["VASP, LAK single point (9 atoms, 16 k-points, spin-polarised, light settings): 91 s on 4 vCPUs (Intel Xeon).", "The learned potential PET-OMat, finite-difference Hessian to precondition DFT's relaxation, 2 runs (9 atoms): 10 to 11 s each on 4 vCPUs (Intel Xeon).", "VASP, LAK relaxation, 2 runs (9 atoms): 3.2 min (16 k-points, 4 steps) and 4.2 min (4×4×4 k-mesh, 3 steps) on 4 vCPUs (Intel Xeon).", "VASP, LAK single point with band energies (9 atoms, 3×3×3 k-mesh, bands at 58 k-points): 9.6 min on 4 vCPUs (Intel Xeon).", "Together these used 76 vCPU-minutes."]}}